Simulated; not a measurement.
{"conductor": "NiSi (MnP type)", "space_group": "Pnma", "grain_boundary": "asymmetric 44° boundary (0 1 -3)/(0 2 -1)", "series": ["Asymmetric high-angle grain boundaries in NiSi (MnP type)"], "method_of_the_energies": "Plane-wave PAW DFT in our DFT code, at 0 K, without vibrations or spin–orbit coupling. The periodic cell has 312 atoms, and two boundaries about 16 Å apart, which an inversion makes alike. r²SCAN relaxed its atoms (to 0.015 eV/Å, on a coarser mesh, and without the program's test for saddles) and its third vector. The energies are single points on a mesh of 16 k-points in the whole zone, in a single layer along the normal, with a Gaussian smearing of 0.15 eV extrapolated to none, and with the search for lower electronic states on. Those in PBEsol and RPBE are on r²SCAN's structures, scaled evenly to each method's own bulk volume. The plane waves fade out smoothly around 480 eV in r²SCAN, 450 eV in PBEsol and 450 eV in RPBE. The boundary's energy is the excess over the perfect crystal, strained as each grain is, on the same k-points in the plane, so that much of their error cancels.", "method_of_the_resistance": "Landauer transmission at zero bias between two semi-infinite perfect crystals, from plane-wave PAW DFT in our DFT code, in r²SCAN, PBEsol and LAK (the meta-GGA of Lebeda, Aschebrock and Kümmel), all on one structure. The junction's potential comes from a slab of 450 atoms, with about 15 Å or more of each crystal, k-points that span 38 Å or more, a Gaussian smearing of 0.1 eV and no search for lower electronic states. Each crystal's potential comes from a bulk run of its own. The plane waves fade out smoothly around 480 eV in r²SCAN, 360 eV in PBEsol and 570 eV in LAK. The conductance per area, G, is averaged over the electrons' energies at 300 K, with the atoms at rest, and is summed over 42 inequivalent k-points in r²SCAN, on a fixed mesh of 10×8. With G₁ and G₂ the perfect crystals' ballistic conductances, the specific resistance is 1/G − (1/G₁ + 1/G₂)/2, a formula that takes the arriving electrons' directions to be randomised. 1 fΩ m² is 10⁻¹⁵ Ω m². The junction is one boundary of the periodic cell, cut midway to the next on each side, and not relaxed again. The program's second, refined self-consistent run was left out.", "structure_found_by": "Learned potentials only proposed the structures. 4 independent searches, and one more from their best, made 7,034 trials on the learned PET-MAD-XS, many with annealing, that varied the grains' slide and the boundary's number of atoms, and exchanged unlike atoms, at the crystal's own composition. The learned PET-MAD ranked the best, and another learned potential annealed the lowest again. r²SCAN relaxed 18 candidates, and this is the lowest that ended soundly, as the relaxation's mesh ranked them. No larger repeat was tried, and the search kept the boundary to a layer about 10 Å thick.", "tests": "These tests began from our usual meshes, which have a single layer of k-points along the normal. We tested one randomly drawn high-angle boundary in each of nine conductors, in r²SCAN. Grains about 1.7 times as thick changed the energy by at most 3%. Outside MoSi2, they changed the resistance by 4% in Cu and by under 2% in the rest. In six, 18 Å of each crystal in place of 11, and a finer sum over k-points, each changed the resistance by under 1%. MoSi2's changed by 7% with a longer slab and by 2% with a finer sum. Searches twice as long, from other seeds, changed the energy by at most 1.9% for eight boundaries in elemental metals and eight in compounds, but two of their resistances by 5 and 9%. For one boundary each in CoAl, RhAl, IrAl, NiSi and NiSi2, 22 Å of each crystal in place of 15 changed the resistance by at most 0.4%, though a crystal's potential had strayed by up to 0.5 eV. On 15 ordered grain boundaries in 11 conductors, 25 Å of each crystal in the slab changed the resistance by at most 0.5%. As a second code, SIESTA with TBtrans repeated 21 of our smaller general boundaries and faults in PBEsol, on the same structures and by the same formula. Of those, 9 had guests, and all were drawn at random. Our DFT code's whole resistance differed from SIESTA's by a median 0.9%, and by at most 19%.", "lab_check": "We found no usable measurement of the resistance of a boundary or fault in such a compound. On elemental metals' clean boundaries this method missed its lab check, as in earlier studies, since real polycrystals resisted up to several times as much. These energies haven't been compared with measurements.", "geometry": {"chosen": "At random, from the boundaries with unlike planes on the two sides that fit a small periodic cell, are turned by over 15° and lie over 10° from a symmetric one. It stands for a general boundary, but isn't a draw from a real film's.", "lower grain": {"plane": "(0 1 -3)", "along_x": "[-1 0 0]"}, "upper grain": {"plane": "(0 2 -1)", "along_x": "[-1 0 0]"}, "disorientation_deg": 44, "that_smallest_equivalent_rotation's_axis_from_the_boundary's_normal_deg": 90, "largest_strain_of_either_grain_in_the_plane_percent": 0.67, "r²SCAN_lattice_constants_A": [5.111, 3.345, 5.569]}, "doubts": ["Some of these results are doubtful; see the notes after them."], "energy_J_m2": {"r²SCAN": 0.96, "PBEsol": 0.95, "RPBE": 0.81}, "resistance": {"r²SCAN": {"specific_resistance_fOhm_m2": 2.04, "conductance_per_fOhm_m2": 0.2583, "perfect_crystal's_ballistic_conductance_per_fOhm_m2": {"lower grain": 0.52, "upper grain": 0.576}, "percent_of_channels_reflected": {"lower grain": 50.3, "upper grain": 55.1}, "percent_that_must_reflect_for_want_of_a_channel_at_the_same_wavevector_of_this_cell": {"lower grain": 2.0, "upper grain": 11.0}, "change_in_the_resistance_on_every_other_k_point_percent": 0.7}, "PBEsol": {"specific_resistance_fOhm_m2": 1.97, "conductance_per_fOhm_m2": 0.264, "perfect_crystal's_ballistic_conductance_per_fOhm_m2": {"lower grain": 0.524, "upper grain": 0.582}, "percent_of_channels_reflected": {"lower grain": 49.6, "upper grain": 54.7}, "percent_that_must_reflect_for_want_of_a_channel_at_the_same_wavevector_of_this_cell": {"lower grain": 2.0, "upper grain": 12.0}, "change_in_the_resistance_on_every_other_k_point_percent": 0.0}, "LAK": {"specific_resistance_fOhm_m2": 2.07, "conductance_per_fOhm_m2": 0.2555, "perfect_crystal's_ballistic_conductance_per_fOhm_m2": {"lower grain": 0.518, "upper grain": 0.573}, "percent_of_channels_reflected": {"lower grain": 50.7, "upper grain": 55.4}, "percent_that_must_reflect_for_want_of_a_channel_at_the_same_wavevector_of_this_cell": {"lower grain": 2.0, "upper grain": 11.0}, "change_in_the_resistance_on_every_other_k_point_percent": 0.1}}, "its_range_across_methods_as_percent_of_their_mean": 5.0, "resistivity_that_one_such_boundary_across_a_line_every_10_nm_would_add_uOhm_cm": {"r²SCAN": 20.4, "PBEsol": 19.7, "LAK": 20.7}, "resistance_over_that_of_a_wall_that_scatters_every_electron_at_random": {"r²SCAN": 1.1, "PBEsol": 1.1, "LAK": 1.1}, "copper_by_the_same_methods": {"of": "the mean of six asymmetric high-angle grain boundaries", "specific_resistance_fOhm_m2": {"r²SCAN": 0.185, "PBEsol": 0.184, "LAK": 0.19}, "this_one's_over_that": {"r²SCAN": 11, "PBEsol": 11, "LAK": 11}}, "another_form_of_this_boundary": {"about": "In r²SCAN, the next form, as the relaxation's mesh ranked them.", "energy_J_m2": 1.01, "specific_resistance_fOhm_m2": 2.0}, "the_boundary": {"about": "In r²SCAN, against the perfect crystal with as many atoms. An atom is disturbed if its dozen or so nearest neighbours lie, as a root mean square, over 0.23 Å from their places on either side, where one of the wrong element counts as missing.", "repeat's_area_A2": 118.1, "excess_volume_A3_per_A2": 0.07, "disturbed_atoms_per_nm2": 50.8, "thickness_of_their_layer_A": 7.2, "change_in_pairs_within_2.52_A_per_nm2": {"Si–Si": 8.5, "Si–Ni": -11.9, "Ni–Ni": 1.7}, "shortest_distances_A": {"Si–Si": {"here": 2.37, "in_the_bulk": 2.65}, "Si–Ni": {"here": 2.21, "in_the_bulk": 2.26}, "Ni–Ni": {"here": 2.51, "in_the_bulk": 2.64}}, "roomiest_hole's_distance_to_its_atoms_A": {"here": 2.19, "in_the_bulk": 1.93}}, "structure": {"repeat_in_the_plane_A": [[10.2221, 0.0, 0.0], [0.0, 11.5525, 0.0]], "lower_crystal": {"fills_the_heights_below_A": 0.0, "vectors_A": [[-5.111, 0.0, 0.0], [0.0, -11.5525, 0.0], [0.0, 2.9512, 1.6189]], "atoms_A": [["Ni", -0.039, 1.249, -0.513], ["Ni", -2.516, 1.375, 2.725], ["Ni", -5.072, 1.703, 2.131], ["Ni", -2.595, 1.576, -1.106], ["Si", -0.914, -0.382, 2.424], ["Si", -1.642, 2.443, 0.805], ["Si", -4.197, 3.333, -0.805], ["Si", -3.469, 0.508, 0.813]]}, "atoms_between_A": [["Ni", 0.045, 10.295, 0.462], ["Ni", 5.156, 10.295, 0.462], ["Ni", 7.628, 4.543, 0.569], ["Ni", 2.517, 4.543, 0.569], ["Si", 9.308, 8.203, 0.755], ["Si", 4.197, 8.203, 0.755], ["Si", 0.918, 6.287, 0.773], ["Si", 6.029, 6.287, 0.773], ["Si", 1.636, 0.505, 0.846], ["Si", 6.747, 0.505, 0.846], ["Si", 3.471, 2.466, 0.848], ["Si", 8.583, 2.466, 0.848], ["Ni", 7.713, 9.962, 1.061], ["Ni", 2.602, 9.962, 1.061], ["Ni", 5.075, 4.219, 1.162], ["Ni", 10.186, 4.219, 1.162], ["Ni", 2.525, 7.44, 2.089], ["Ni", 7.636, 7.44, 2.089], ["Ni", 0.036, 1.738, 2.19], ["Ni", 5.148, 1.738, 2.19], ["Si", 0.918, 9.206, 2.356], ["Si", 6.029, 9.206, 2.356], ["Si", 9.316, 11.189, 2.366], ["Si", 4.205, 11.189, 2.366], ["Si", 6.742, 3.474, 2.508], ["Si", 1.631, 3.474, 2.508], ["Si", 8.584, 5.36, 2.511], ["Si", 3.473, 5.36, 2.512], ["Ni", 5.078, 7.126, 2.685], ["Ni", 10.189, 7.126, 2.685], ["Ni", 7.715, 1.388, 2.73], ["Ni", 2.604, 1.388, 2.73], ["Ni", 2.517, 10.415, 3.669], ["Ni", 7.628, 10.414, 3.669], ["Ni", 5.143, 4.675, 3.89], ["Ni", 0.032, 4.675, 3.89], ["Si", 8.598, 8.325, 3.984], ["Si", 3.487, 8.325, 3.984], ["Si", 6.768, 6.389, 4.023], ["Si", 1.658, 6.389, 4.023], ["Si", 0.943, 0.623, 4.05], ["Si", 6.054, 0.622, 4.05], ["Si", 9.318, 2.59, 4.147], ["Si", 4.207, 2.59, 4.148], ["Ni", 10.179, 10.068, 4.241], ["Ni", 5.068, 10.068, 4.241], ["Ni", 2.571, 4.3, 4.451], ["Ni", 7.682, 4.3, 4.451], ["Ni", 0.035, 7.512, 5.319], ["Ni", 5.146, 7.512, 5.319], ["Ni", 2.487, 1.853, 5.384], ["Ni", 7.598, 1.853, 5.383], ["Si", 8.602, 11.309, 5.544], ["Si", 3.491, 11.309, 5.544], ["Si", 6.729, 9.307, 5.547], ["Si", 1.618, 9.307, 5.547], ["Si", 4.149, 5.454, 5.844], ["Si", 9.26, 5.454, 5.845], ["Ni", 7.722, 7.272, 5.918], ["Ni", 2.611, 7.273, 5.919], ["Si", 0.904, 3.628, 5.926], ["Si", 6.015, 3.628, 5.926], ["Ni", 10.207, 1.443, 5.949], ["Ni", 5.096, 1.443, 5.95], ["Ni", 5.142, 10.491, 6.853], ["Ni", 0.031, 10.491, 6.854], ["Si", 1.745, 0.58, 7.08], ["Si", 6.857, 0.58, 7.08], ["Si", 9.29, 8.392, 7.232], ["Si", 4.179, 8.392, 7.232], ["Ni", 7.637, 4.711, 7.241], ["Ni", 2.526, 4.711, 7.241], ["Si", 6.163, 6.546, 7.314], ["Si", 1.052, 6.545, 7.314], ["Ni", 2.604, 10.095, 7.413], ["Ni", 7.715, 10.096, 7.413], ["Ni", 4.991, 4.713, 7.917], ["Ni", 10.101, 4.713, 7.918], ["Ni", 6.342, 2.609, 8.076], ["Ni", 1.231, 2.609, 8.076], ["Si", 4.507, 0.748, 8.164], ["Si", 9.619, 0.748, 8.164], ["Si", 3.592, 2.911, 8.447], ["Si", 8.703, 2.911, 8.447], ["Si", 0.809, 9.382, 8.695], ["Si", 5.92, 9.383, 8.695], ["Ni", 7.627, 7.899, 8.81], ["Ni", 2.516, 7.899, 8.809], ["Ni", 10.15, 7.25, 9.132], ["Ni", 5.039, 7.25, 9.132], ["Si", 3.323, 5.74, 9.278], ["Si", 8.434, 5.74, 9.278], ["Si", 1.612, 0.746, 9.46], ["Si", 6.723, 0.746, 9.46], ["Si", 0.809, 4.037, 9.905], ["Si", 5.92, 4.038, 9.905], ["Ni", 10.055, 10.982, 10.011], ["Ni", 4.944, 10.982, 10.011], ["Ni", 7.508, 10.293, 10.067], ["Ni", 2.397, 10.293, 10.066], ["Si", 4.047, 8.845, 10.415], ["Si", 9.158, 8.845, 10.415], ["Ni", 4.986, 1.925, 10.493], ["Ni", 10.097, 1.925, 10.493], ["Ni", 2.455, 2.549, 10.508], ["Ni", 7.566, 2.549, 10.508], ["Si", 6.677, 7.102, 10.791], ["Si", 1.565, 7.102, 10.791], ["Ni", 4.953, 5.667, 11.227], ["Ni", 10.064, 5.667, 11.227], ["Si", 8.439, 0.49, 11.233], ["Si", 3.328, 0.49, 11.233], ["Ni", 7.516, 5.003, 11.312], ["Ni", 2.405, 5.003, 11.312], ["Si", 9.219, 3.575, 11.809], ["Si", 4.108, 3.575, 11.809], ["Si", 0.841, 10.125, 11.818], ["Si", 5.952, 10.125, 11.819], ["Ni", 7.607, 8.694, 12.184], ["Ni", 2.496, 8.694, 12.184], ["Ni", 10.148, 8.051, 12.344], ["Ni", 5.037, 8.051, 12.344], ["Si", 6.564, 1.787, 12.414], ["Si", 1.453, 1.787, 12.414], ["Si", 3.334, 6.58, 12.71], ["Si", 8.445, 6.58, 12.71], ["Ni", 4.949, 0.295, 12.916], ["Ni", 10.06, 0.295, 12.916], ["Si", 5.927, 4.927, 13.167], ["Si", 0.816, 4.927, 13.167], ["Ni", 7.511, 11.23, 13.194], ["Ni", 2.4, 11.23, 13.193], ["Si", 4.058, 9.736, 13.587], ["Si", 9.17, 9.736, 13.587], ["Ni", 7.595, 3.476, 13.614], ["Ni", 2.484, 3.476, 13.614], ["Ni", 5.037, 2.831, 13.827], ["Ni", 10.148, 2.831, 13.827], ["Si", 1.534, 7.966, 14.117], ["Si", 6.645, 7.966, 14.117], ["Si", 3.368, 1.414, 14.293], ["Si", 8.479, 1.414, 14.293], ["Ni", 10.053, 6.538, 14.488], ["Ni", 4.942, 6.538, 14.488], ["Ni", 2.39, 5.888, 14.702], ["Ni", 7.502, 5.888, 14.702], ["Si", 0.771, 11.101, 14.886], ["Si", 5.883, 11.101, 14.886], ["Si", 4.084, 4.461, 15.121], ["Si", 9.195, 4.461, 15.121], ["Ni", 7.577, 9.661, 15.378], ["Ni", 2.466, 9.661, 15.378], ["Ni", 10.134, 8.992, 15.524], ["Ni", 5.023, 8.992, 15.524], ["Si", 1.515, 2.756, 15.601], ["Si", 6.626, 2.756, 15.601]], "upper_crystal": {"fills_the_heights_above_A": 15.797, "vectors_A": [[-5.111, 0.0, 0.0], [0.0, -11.5525, 0.0], [0.0, -5.2925, 1.6076]], "atoms_A": [["Ni", 7.503, 5.9, 14.69], ["Ni", 5.029, 3.737, 17.101], ["Ni", 2.474, 4.39, 16.904], ["Ni", 4.948, 6.552, 14.492], ["Si", 6.632, 2.705, 15.659], ["Si", 5.9, 5.835, 16.463], ["Si", 3.345, 7.585, 15.934], ["Si", 4.077, 4.455, 15.13]]}}, "notes_on_the_results": {"doubts": ["In r²SCAN, PBEsol and LAK: a crystal's potential in the slab strays from its bulk's by over 0.15 eV somewhere, so the slab may be too short."]}, "run_times": ["r²SCAN relaxation of the bulk, in our DFT code (8 atoms): 39 s on 16 vCPUs (AMD EPYC).", "r²SCAN relaxation of the two strained crystals, in our DFT code (8 atoms): 24 s on one H200.", "search for the boundary's low forms, on the learned potentials PET-MAD-XS and PET-MAD, 5 runs: 7,291 to 7,367 s each on 32 vCPUs (AMD EPYC, Intel Xeon).", "anneals by molecular dynamics, and relaxations with a learned potential, and not DFT, 2 runs (312 to 316 atoms): 407 to 444 s each on one shared H100.", "r²SCAN relaxation of a form of the boundary, in our DFT code, 18 runs (312 to 316 atoms): 15 to 25 s each on one H100.", "r²SCAN single points of the grains' perfect crystals, in our DFT code, 2 runs (8 atoms): 7 to 16 s each on one H100.", "r²SCAN single point of the bicrystal, in our DFT code, 2 runs (312 atoms): 65 s each on one H100.", "PBEsol relaxation of the bulk, in our DFT code (8 atoms): 23 s on 16 vCPUs (AMD EPYC).", "PBEsol single point of the bicrystal, in our DFT code (312 atoms): 51 s on one H100.", "PBEsol single points of the grains' perfect crystals, in our DFT code (8 atoms): 17 s on one H100.", "RPBE relaxation of the bulk, in our DFT code (8 atoms): 23 s on 16 vCPUs (AMD EPYC).", "RPBE single point of the bicrystal, in our DFT code (312 atoms): 46 s on one H100.", "RPBE single points of the grains' perfect crystals, in our DFT code (8 atoms): 14 s on one H100.", "r²SCAN transmission in our DFT code, 2 runs (450 atoms): 212 to 245 s each on one H100.", "PBEsol transmission in our DFT code (450 atoms): 186 s on one H100.", "LAK transmission in our DFT code (450 atoms): 275 s on one H100."]}